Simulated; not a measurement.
{"formula": "CuMnCl4", "space_group": "P2/m", "property": "relaxed structure and formation energy", "method": {"name": "r²SCAN+U+rVV10 (U = 1.7 eV on Mn)", "program": "dft", "known_error": "On oxides and halides with a U in our tests, it missed measured formation enthalpies by 0.03 eV per atom and volumes by 2% on average. Its competing phases and elements may have used any of our builds. Put on one zero, their energies agreed within 0.13 meV per atom in nine of ten, but about one magnetic run in fifty ended in another state."}, "notes": ["The hull is built from a list of measured and predicted phases of these elements, in the same method. Most of those were relaxed by a learned potential and then loosely by DFT, which in a few left the potential's cell as it was.", "The energies of the metals with a U, and of O₂, F₂ and Cl₂, each have a shift that is fitted to measured formation enthalpies.", "The states at the Fermi level are averaged over about 0.1 eV.", "A label such as Cl1 counts that element's sites, in the structure's order.", "The formation energy is relative to fcc Cu, Mn's fitted energy and Cl₂'s fitted energy.", "r²SCAN binds monovalent Cu in halides too weakly against divalent Cu and the metal, by 0.3 to 0.5 eV for each Cu atom in our tests against measurement. So it makes the real CuCl, CuBr and CuI unstable, and halides with less Cu too stable.", "r²SCAN+U+rVV10 can choose the wrong magnetic order, or give one to a crystal that really has none."], "caution": "Some of these results are doubtful; see the notes after them.", "structure": {"cell": {"a": 6.3, "b": 3.459, "c": 6.477, "beta": 113.25}, "sites": [["Cu", "1a", 0, 0, 0], ["Mn", "1f", 0, 0.5, 0.5], ["Cl", "2m", 0.2545, 0, 0.7418], ["Cl", "2n", 0.2219, 0.5, 0.2266]], "relaxed_in": "r²SCAN+U+rVV10 (U = 1.7 eV on Mn)", "before_relaxation": {"source": "a calculated one from the Open Quantum Materials Database", "space_group": "P2/m", "cell": {"a": 6.735, "b": 3.433, "c": 6.761, "beta": 119.74}, "sites": [["Cu", "1a", 0, 0, 0], ["Mn", "1f", 0, 0.5, 0.5], ["Cl", "2m", 0.2527, 0, 0.7435], ["Cl", "2n", 0.2092, 0.5, 0.2573]]}}, "values": {"formation_energy_eV_per_atom": -1.143, "energy_above_hull_meV_per_atom": 39, "band_gap_eV": 0.0, "states_at_fermi_level_per_eV_per_atom": 0.42, "unenhanced_sommerfeld_coefficient_mJ_per_K2_per_mol_of_atoms": 1.0, "density_g_per_cm3": 3.33, "volume_Å3_per_atom": 21.62, "magnetic_order": "ferrimagnetic", "kind_of_order_is_decided_in_this_method": false, "net_moment_μB_per_formula_unit": 4.0, "dimensions_of_bonding": 2, "is_polar": false, "nearest_neighbours_Å": {"Cu–Cl": 2.34, "Mn–Cl": 2.46}, "neighbours": {"Cu": "6 Cl (4 at 2.34 and 2 at 2.74 Å) [CuCl₆ octahedron, uneven bonds, angles 85 to 95°]", "Mn": "6 Cl (4 at 2.46 and 2 at 2.65 Å) [MnCl₆ octahedron]", "Cl1": "2 Mn at 2.46 Å (90° apart) and 1 Cu at 2.74 Å", "Cl2": "2 Cu at 2.34 Å (95° apart) and 1 Mn at 2.65 Å"}, "shortest_distances_of_other_pairs_Å": {"Cu–Cu": 3.46, "Mn–Mn": 3.46, "Cu–Mn": 3.67}, "lowest_mixture_of_other_formulas": [{"formula": "CuCl2", "space_group": "C2/m", "share_of_atoms": 0.5, "formation_energy_eV_per_atom": -0.73, "structure_is_from": "the Materials Project"}, {"formula": "MnCl2", "space_group": "R-3m", "share_of_atoms": 0.5, "formation_energy_eV_per_atom": -1.635, "structure_is_from": "the Materials Project"}], "energy_above_that_mixture_meV_per_atom": 39}, "notes_on_the_results": {"notes": ["DFT reaches this structure both by itself and after a learned potential has taken the relaxation's first steps. No distortion of lower symmetry was looked for, except any that an order of spins or orbitals brings, so the crystal may be unstable against one.", "Through its 6 Cl, Cu shares edges with 2 Cu and 4 Mn. Through its 6 Cl, Mn shares edges with 4 Cu and 2 Mn.", "The strongest bonds, judged by their lengths, form layers, and the shortest contact between those is Cl–Cl at 3.55 Å.", "Another structure of this formula, one from Alexandria in space group I-4, lies 58 meV per atom above the crystal.", "The magnetic order is undecided, since the lowest states are too close to rank with confidence.", "Occupations of the d shells' natural orbitals, out of 1 for each spin, with U = 1.7 eV on Mn: Mn, majority 1.00 × 3, 0.99, 0.97 and minority 0.13, 0.08, 0.03 × 2, 0.02.", "The electrons with a U may settle in several states, and this is the lowest that a search found in this cell.", "The crystal comes out as a metal with its U, which suits insulators: a U favours moments, and an order of charges or orbitals that would open a gap can be missed."]}, "run_times": {"relaxation_and_ground_state": ["The learned potential PET-OMat, first guess at the structure, which DFT may not use (6 atoms): 10 s on 4 vCPUs (AMD EPYC).", "r²SCAN+U+rVV10 single point, 19 runs (6 atoms, spin-polarised): from 5 s (48 k-points, light settings) to 26 s (240 k-points, light settings) on 4 vCPUs, summing to 5.0 min.", "r²SCAN+U+rVV10 single point, 11 runs (12 atoms, spin-polarised, light settings): from 7 s to 19 s (both of those: 120 k-points) on 16 vCPUs, summing to 2.3 min.", "r²SCAN+U+rVV10 search for the lowest filling of the orbitals, 3 runs (6 atoms, 30 k-points, spin-polarised, light settings): 7 to 17 s each on 4 vCPUs (AMD EPYC), summing to 41 s.", "r²SCAN+U+rVV10 relaxation, 9 runs (spin-polarised): from 8 s (6 atoms, 120 k-points, 2 steps) to 81 s (6 atoms, 672 k-points, 7 steps) on 16 vCPUs (Intel Xeon), summing to 6.2 min.", "r²SCAN+U+rVV10 single point with band energies, 2 runs (6 atoms, 672 k-points, spin-polarised): 28 s (bands at 468 k-points) and 29 s (bands at 60 k-points) on 16 vCPUs (Intel Xeon).", "Together these used 2.9 vCPU-hours."]}}